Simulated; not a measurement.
{"step": "Mo(N(CH3)2)* → Mo(CH3NCH2)* + H*", "face": "tetragonal MoSi₂(110)", "about": "Part of a network of reactions for the thermal atomic layer deposition of MoSi2 on itself. The slab was cut from the crystal at rev-vdW-DF2's lattice (a = 3.215, c = 7.867 Å), and is 6.8 Å thick, with its lowest 50% of atoms held and Mo and Si outermost. In rev-vdW-DF2 its surface energy is 8% above that of the lowest face that was tried, (112), at chemical potentials midway between those of the film's equilibria with its two neighbouring solids. In rev-vdW-DF2's tests of this slab with Cl, CO and an adatom, a finer k-mesh than the energies' moved an energy of adsorption by up to 0.005 eV (0.2%), a wider cell (where the site was the same) by 0.007 eV (0.3%), and more held layers by 0.04 eV (2.1%), where the percentages are of those energies' mean size. The film is taken to be this form of the crystal, though it may grow in another, or be amorphous.", "method": "Plane-wave PAW DFT in our DFT code. rev-vdW-DF2 made the structures and vibrations, from starts that learned potentials proposed, and r²SCAN+rVV10, optB88-vdW and RPBE are single points on those structures. optB88-vdW is close kin to rev-vdW-DF2, so their agreement shows little, and RPBE has no dispersion, so it binds large fragments too weakly. A star marks what is adsorbed. Each fragment is alone in its cell on a clean face, where a film that grows is crowded and rough. Energies are electronic, with no zero-point energy unless they say so. The slab is Mo28Si56, with its lowest 42 atoms held, in a cell of 1.25 nm² by 25 Å, with a dipole correction. Its k-mesh is 2×2 shifted for structures and 3×3 for energies, which are extrapolated from a Gaussian smearing of 0.2 eV. Each energy had a search for lower electronic states. rev-vdW-DF2's also tested for a magnet, and the other methods have spin only where it found one. Wavenumbers are with the slab held still, so by the reduced mass the stretch of a bond to one of its atoms is too low, by up to about half where that atom is much the lighter. Reactants and products are each at their lowest found, and apart, from runs that aren't among those timed here. Atoms count as bonded within 1.22 times the sum of their covalent radii plus 0.1 Å, and hollows of different stacking aren't told apart.", "search": "The learned potential PET-MAD began 18 scans and 40 guesses with the bonds half made, and refined the lowest, which it also tried at 24 other places. Another learned potential climbed from 32 copies of the lowest tops. DFT tried 4 of the lowest paths, and a lower one may exist. Moves between sites and conformers are taken to be faster than the step. One calculator jumped between all these structures, which is the likely cause of any warning on its trajectory's energy.", "known_errors": ["Against 15 barriers of small molecules on Ru, Rh, Ir and NiAl, derived from measurements (three are those of functionals that match molecular beams, one of them RPBE), the mean absolute error was 0.41 eV (46% of the mean size) in rev-vdW-DF2, 0.50 (55%) in r²SCAN+rVV10, 0.35 (39%) in optB88-vdW and 0.16 (18%) in RPBE. On average rev-vdW-DF2 put the 7 from the gas 0.56 eV (77%) too low, the 5 splittings on the surface 0.29 eV (31%) too low and the 3 recombinations 0.28 eV (22%) too high. In rev-vdW-DF2, 29 differences between them of over 0.2 eV (0.87 on average) were 58% off, and 86% had the right sign. So rev-vdW-DF2 missed our pass mark (0.2 eV and 25%, with differences under 50% off and 85% right in sign). RPBE met it. Trends between faces are barely tested. No measured case had a halogen, a precursor or a large ligand, or was on Mo or a silicide.", "In all 26 whole reactions that were checked against tabulated enthalpies (of metal halides, carbonyls and RuO₄), all four methods put the way from the gaseous precursor to the film too far uphill, by a mean 1.6 to 1.9 eV a molecule (47% to 57% of the mean size). Their spread doesn't show this error, and how it's shared among the steps is unknown.", "A random 162 steps were searched again on PET-MAD alone, about three times as hard and from another seed. In rev-vdW-DF2 its top was over 0.1 eV lower (about 14% of a typical barrier) in 24, and that much higher in 11. Only 10 of the lower ones were converged saddles that lead to the products, and those were at most 0.5 eV lower.", "As a test of the program alone, VASP made r²SCAN+rVV10 single points on the same structures for 1099 steps of smaller fragments without spin. Its barriers differed from our DFT code's by a mean 0.004 eV (0.6% of their mean size), and by at most 0.03."], "outcome": "The top is a saddle that was converged on DFT's forces, with a negative curvature along its mode. DFT relaxations from its two sides gave the structures before and after it. Those could stop at 0.05 eV/Å, so either may be a shelf and no true minimum.", "top_above_the_reactants_eV": {"rev-vdW-DF2": 0.6, "r²SCAN+rVV10": 0.59, "optB88-vdW": 0.66, "RPBE": 0.7, "range": "0.11 eV, 17% of their mean size (0.07 eV without RPBE)"}, "reaction_energy_eV": {"rev-vdW-DF2": 0.27, "r²SCAN+rVV10": 0.34, "optB88-vdW": 0.36, "RPBE": 0.76, "range": "0.49 eV, 113% of their mean size (0.09 eV without RPBE)", "signs": "agree"}, "rates": {"about": "By transition-state theory, at kT/h over the highest in free energy of the top and the two sides, with no tunnelling, diffusion or count of equivalent paths. Where two fragments meet, a constant is per site, and is to be multiplied by both coverages. The adsorbate's atoms vibrate harmonically on a rigid slab, with imaginary modes and those under 50 cm⁻¹ raised to that, which understates the entropy of what is loosely bound.", "°C": [200, 300, 400], "forward": {"rev-vdW-DF2_zero_point_change_to_the_top_eV": -0.15, "rev-vdW-DF2_prefactor_over_the_top_at_300_°C_per_s": "2.9e+12", "log10_rate_constant_per_s": {"rev-vdW-DF2": [7.6, 8.5, 9.1], "r²SCAN+rVV10": [7.7, 8.6, 9.2], "optB88-vdW": [6.9, 7.9, 8.7], "RPBE": [5.7, 6.9, 7.8], "range": [2.0, 1.7, 1.4], "range_without_RPBE": [0.8, 0.7, 0.5]}}, "backward": {"rev-vdW-DF2_zero_point_change_to_the_top_eV": 0.02, "rev-vdW-DF2_prefactor_over_the_top_at_300_°C_per_s": "2.4e+13", "log10_rate_constant_per_s": {"rev-vdW-DF2": [9.7, 10.4, 10.8], "r²SCAN+rVV10": [10.5, 11.1, 11.4], "optB88-vdW": [9.9, 10.5, 11.0], "RPBE": [13.0, 13.1, 13.1], "range": [3.3, 2.7, 2.3], "range_without_RPBE": [0.8, 0.7, 0.6]}}}, "in_rev-vdW-DF2": {"apart": {"Mo(N(CH3)2)*": "Mo to 1 Mo and 3 Si", "Mo(CH3NCH2)*": "Mo to 2 Mo and 2 Si; N to 1 Mo", "H*": "H to 1 Mo"}, "along_the_path": {"before": {"eV_against_the_top_on_the_structures_mesh": -0.54, "parting_C2–H3_Å": 1.11, "bonded": "Mo to 1 Mo and 3 Si"}, "top": {"eV_against_the_top_on_the_structures_mesh": 0.0, "parting_C2–H3_Å": 1.74, "bonded": "Mo to 1 Mo and 3 Si"}, "after": {"eV_against_the_top_on_the_structures_mesh": -0.15, "parting_C2–H3_Å": 2.45, "bonded": "Mo to 1 Mo and 2 Si; H to 1 Si"}}, "at_the_top": {"bonds_to_the_slab_Å": {"Mo1–Mo(s)": [2.39], "Mo1–Si(s)": [2.43, 2.51, 3.15]}, "own_bonds_Å": {"Mo1–C2": 2.29, "Mo1–H3": 1.75, "Mo1–N6": 2.07, "C2–N6": 1.37, "N6–C7": 1.46}, "bader_charge_e": 0.1, "bader_charges_e": {"Mo1": 0.57, "C2": 0.34, "N6": -1.08, "C7": 0.33}, "work_function_eV": {"clean": 4.45, "with_it": 4.14}, "d_band_centre_of_the_bonded_atoms_when_clean_eV": -0.11, "largest_move_of_a_slab_atom_Å": 0.34, "wavenumbers_cm-1": "701i 48 58 87 132 167 195 207 256 340 407 506 548 903 918 1048 1060 1074 1176 1275 1386 1421 1434 1450 1764 2883 2934 2946 3010 3027", "structure_Å": "Mo1 0.00 0.00 1.77; C2 0.16 1.19 3.72; H3 -0.77 1.48 2.28; H4 -0.78 1.10 4.28; H5 0.62 2.19 3.75; N6 0.94 0.08 3.61; C7 2.39 0.25 3.71; H8 2.74 1.19 3.24; H9 2.90 -0.59 3.21; H10 2.68 0.25 4.77; Si(s) -1.33 1.44 0.20; Si(s) 2.11 -1.64 0.10; Si(s) -0.53 -1.46 -0.11; Mo(s) 1.29 0.84 -0.06"}}, "notes": ["In RPBE the top lies below the reactants or the products, so the barrier is only the rise to the higher of those."], "run_times": ["a search for a fragment's poses with the learned potential PET-MAD (94 atoms): 626 s on 16 vCPUs (AMD EPYC).", "a search for a step's saddles with the learned potential PET-MAD (94 atoms): 2,205 s on 16 vCPUs (Intel Xeon).", "rev-vdW-DF2 search for a saddle and its ends in our DFT code, with the learned potential PET-MAD choosing the steps, 2 runs (94 atoms): 918 to 1,766 s each on 16 vCPUs (Intel Xeon).", "rev-vdW-DF2 relaxation of a slab in our DFT code (84 atoms): 23 s on 16 vCPUs (AMD EPYC).", "rev-vdW-DF2 single point on a slab in our DFT code, with a search for lower electronic states, 3 runs (84 to 94 atoms): 23 to 629 s each on 16 vCPUs (AMD EPYC, Intel Xeon).", "r²SCAN+rVV10 single point on a slab in our DFT code, with a search for lower electronic states, 2 runs (84 to 94 atoms): 89 to 254 s each on 16 vCPUs (AMD EPYC, Intel Xeon).", "optB88-vdW single point on a slab in our DFT code, with a search for lower electronic states, 2 runs (84 to 94 atoms): 34 to 93 s each on 16 vCPUs (AMD EPYC, Intel Xeon).", "RPBE single point on a slab in our DFT code, with a search for lower electronic states, 2 runs (84 to 94 atoms): 37 to 143 s each on 16 vCPUs (AMD EPYC, Intel Xeon).", "searches for saddles and their ends with a learned potential, and not DFT (94 atoms): 21 s on one shared H100.", "rev-vdW-DF2 force constants of an adsorbate by finite differences in our DFT code, 2 runs (94 atoms): 721 to 1,051 s each on 16 vCPUs (Intel Xeon)."]}